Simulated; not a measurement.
{"formula": "Mn3Co3Si2", "space_group": "R3m", "property": "phonon-limited electrical resistivity", "method": {"name": "Harmonic phonons and their coupling to each spin's electrons by linear response in PBEsol, without spin–orbit coupling, and then the Boltzmann equation with the spins held in the ground state's order, whose result our own script scales to the converged plasma energies", "program": "dft", "known_error": "It leaves out magnons and disorder of the spins, and in our tests it gave 0.24 to 0.79 times the measured resistivities of seven magnets that are ordered at 300 K, and Fe's current a polarisation of 21%, against 77% measured in a film (arXiv:2412.20531)."}, "notes": ["The mesh of phonons stands for a supercell 11 Å wide.", "The current is shared between the spins by Ziman's formula, as if only phonons scattered, and no collision flipped a spin.", "Magnons and disorder of the spins are left out. They add to the resistivity and mix the two spins' currents, the more so the nearer the ordering temperature is, which isn't calculated here.", "A magnet's phonons are interpolated plainly, with no correction from the mesh for the Fermi surface, which can put λ a fifth or more off.", "These numbers are for spins that are held in order, which can itself make directions differ. If the real crystal orders only below 300 K, or not at all, then at 300 K its current isn't polarised, and any disordered moments may scatter more than the phonons do.", "It's in PBEsol since we don't run r²SCAN's linear response on magnets.", "The remaining notes are on the crystal's structure and ground state.", "r²SCAN puts the magnetic metals Cr, Fe and Co too low in energy beside many of their compounds, so one that has been made can seem unstable, most of all where that element is among its competing phases.", "r²SCAN can give a metal moments that are too large, or that the real one lacks, and can choose the wrong order.", "r²SCAN's large moments on Mn made several metals' volumes over 5% too large in our tests."], "caution": "Some of these results are doubtful; see the notes after them.", "structure": {"cell": {"a": 3.99, "c": 19.508}, "sites": [["Mn", "3a", 0, 0, 0], ["Mn", "3a", 0, 0, 0.1271], ["Mn", "3a", 0, 0, 0.5027], ["Co", "3a", 0, 0, 0.3778], ["Co", "3a", 0, 0, 0.6255], ["Co", "3a", 0, 0, 0.8748], ["Si", "3a", 0, 0, 0.254], ["Si", "3a", 0, 0, 0.748]], "relaxed_in": "r²SCAN", "starting_structure": "a guess, made by putting other elements into another crystal's structure, and relaxing or resizing it with learned potentials"}, "values": {"resistivity_300K_microohm_cm": 150, "resistivity_by_axis_300K_microohm_cm": {"a": 140, "c": 200}, "current_weighted_mean_free_path_300K_nm": 1.9, "currents_spin_polarisation_towards_the_majority_percent": 100, "carriers_by_spin": {"majority": {"plasma_energy_eV": 1.9, "states_at_fermi_level_per_eV_per_atom": 0.59, "electron_phonon_coupling_lambda": 0.44, "transport_electron_phonon_coupling": 0.45}, "minority": {"has_next_to_no_states_at_fermi_level": true}}}, "ground_state": {"method": "r²SCAN", "program": "dft", "energy_above_hull_meV_per_atom": 23, "magnetic_order": "ferrimagnetic"}, "notes_on_the_results": {"notes": ["The values aren't for the structure given, but for the one to which it relaxes again in PBEsol, where its volume is 4.3% smaller. The moments within its atoms' spheres are 29% below the ground state's, and its net moment is 8.00 μB per formula unit, against the ground state's 8.00.", "The resistivity that is given without an axis is the inverse of the conductivity's mean over directions, any mean free path is a mean too, and each plasma energy a root mean square. The mean free path is so short that a real crystal's resistivity would begin to saturate.", "Any mean free path isn't scaled to the converged plasma energies, and its convergence wasn't checked. With an eighth of the points on the mesh for the Fermi surface, the resistivity differs by up to 6%. For a spin that carries much of the current, the density of states on the mesh for the Fermi surface is 7% below the converged one, so λ is probably about as much too low. The phonons' own mesh wasn't refined. At q = (0, 0, 1.5) and q = (0.5, 0, 0.5) in the reciprocal axes of the cell that is given, where a distortion would double the primitive cell, the phonons are merely interpolated, so an instability there could be missed."]}, "run_times": {"this_property": ["PBEsol single point, 2 runs (8 atoms, spin-polarised): 4 s (108 k-points) and 18 s (1,323 k-points) on 4 vCPUs (Intel Xeon).", "PBEsol relaxation (8 atoms, 500 k-points, spin-polarised, 6 steps): 12 s on 16 vCPUs (AMD EPYC).", "PBEsol DFPT electron–phonon coupling with its ground state and Boltzmann resistivity (8 atoms, 432 k-points, 16-point q-mesh, 8,192-point fine k- and q-mesh, spin-polarised): 37 min on 60 vCPUs (Intel Xeon).", "Together these used 37 vCPU-hours."]}}